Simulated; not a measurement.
{"formula": "K2BaThTe4", "space_group": "P2/m", "property": "Bader charges", "method": {"name": "r²SCAN+rVV10, with Bader's analysis of the density", "program": "our DFT code", "known_error": "In our tests on over 100 crystals, our DFT code's and VASP's mean charges of an element differed by 0.01 e in the median, and by about 0.3 e at most, in perchlorates, where our DFT code's match a calculation with all the electrons."}, "notes": ["A Bader charge is not an oxidation state: in a salt it's usually smaller, and in an alloy it also counts how the atoms share the space.", "Our own script averages the atoms' charges, and gives any maximum of the density on a bond between two like atoms of a non-metal or metalloid to those atoms.", "The values leave out spin–orbit coupling.", "The remaining notes are on the crystal's structure and ground state.", "The gap in r²SCAN+rVV10 is typically 20 to 30% too narrow, by our tests.", "With spin–orbit coupling a gap in r²SCAN+rVV10 is usually too narrow, so it needn't be nearer the real one than the gap without."], "structure": {"cell": {"a": 8.385, "b": 4.743, "c": 8.489, "beta": 108.45}, "sites": [["K", "1a", 0, 0, 0], ["K", "1e", 0.5, 0.5, 0], ["Ba", "1f", 0, 0.5, 0.5], ["Th", "1g", 0.5, 0, 0.5], ["Te", "2m", 0.271, 0, 0.7258], ["Te", "2n", 0.2824, 0.5, 0.2815]], "relaxed_in": "r²SCAN+rVV10", "starting_structure": "a calculated one from the Alexandria database"}, "values": {"mean_charges_e": {"K": 0.8, "Ba": 1.39, "Th": 2.08, "Te": -1.27}, "mean_basin_volumes_Å3": {"K": 23.2, "Ba": 28.8, "Th": 24.8, "Te": 55.1}}, "ground_state": {"method": "r²SCAN+rVV10", "program": "our DFT code", "energy_above_hull_meV_per_atom": 26, "magnetic_order": "none"}, "run_times": {"this_property": ["Our DFT code, r²SCAN+rVV10 single point with Bader charges (8 atoms, 120 k-points): 42 s on 4 vCPUs (Intel Xeon)."]}}